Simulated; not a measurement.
{"formula": "Cs2KMn3F12", "space_group": "C2/c", "property": "surface energy and band edges", "of": {"face": "(2 0 -1)", "terminations": ["half a plane of F, with K at 0.24 Å, half a plane of F at 0.52 Å and F at 1.06 Å beneath it as cut", "half a plane of F, with half a plane of F at 0.52 Å and F at 1.06 Å beneath it as cut"]}, "method": {"name": "r²SCAN+U (U = 1.7 eV on Mn) on a slab", "program": "dft"}, "notes": ["The cut isn't flat, but goes round some atoms.", "The cut breaks 15.0 Cs–F (3.10 to 3.65 Å), 5.4 K–F (2.64 to 3.04 Å) and 4.3 Mn–F (2.14 to 2.17 Å) bonds per nm², besides 2.1 Cs–F (3.70 Å) contacts, for the two new faces together.", "The slab's two sides differ, so its energy and stress are their means, and any pair of numbers is in the order of the terminations.", "With a U, the d or f electrons at a face may have several states, and no other was sought.", "The slab is bare and stoichiometric. A learned potential (PET-OMat) chose its cut.", "The remaining notes are on the crystal's structure and ground state.", "In our tests on five chlorides and bromides, the gap in r²SCAN with a U was up to 1.5 eV too narrow. We have tested no fluoride, whose gap may be several eV too narrow.", "r²SCAN+U can choose the wrong magnetic order, or give one to a crystal that really has none."], "caution": "Some of these results are doubtful; see the notes after them.", "values": {"mean_surface_energy_J_per_m2": null, "ionisation_energy_eV": null, "electron_affinity_eV": null}, "structure": {"cell": {"a": 13.145, "b": 7.61, "c": 12.611, "beta": 108.52}, "sites": [["Cs", "8f", 0.1912, 0.2135, 0.3244], ["K", "4e", 0, 0.7266, 0.25], ["Mn", "4a", 0, 0, 0], ["Mn", "4b", 0, 0.5, 0], ["Mn", "4c", 0.25, 0.25, 0], ["F", "8f", 0.0116, 0.0318, 0.146], ["F", "8f", 0.0519, 0.2327, 0.533], ["F", "8f", 0.0718, 0.4621, 0.1479], ["F", "8f", 0.1246, 0.4474, 0.9616], ["F", "8f", 0.164, 0.0773, 0.0354], ["F", "8f", 0.2015, 0.1842, 0.8526]], "relaxed_in": "r²SCAN+U (U = 1.7 eV on Mn)", "starting_structure": "a calculated one from the Materials Project", "slab": {"atoms": 108, "thickness_A": 19.3, "surface_cell": {"a": 7.61, "b": 12.81, "gamma": 72.7}}}, "ground_state": {"method": "r²SCAN+U", "program": "dft", "energy_above_hull_meV_per_atom": 0, "magnetic_order": "ferromagnetic", "kind_of_order_is_decided_in_this_method": false}, "notes_on_the_results": {"notes": ["Those differ slightly, which adds to the error of any difference between the runs, and can by itself fail a check.", "As cut, the slab has an electric field inside, from a polar cut or from charge that passes between its sides, and it wasn't relaxed. Another termination of this face needn't have one. Such a field tilts a slab's levels, and makes its energy depend on its thickness. So its figures are unreliable, and none is given as a value.", "The remaining notes are on the crystal's structure and ground state.", "The magnetic order is undecided, since the lowest states are too close to rank with confidence."], "on_the_method": {"known_error": "None applies, since it gives no value."}}, "run_times": {"this_property": ["The learned potential PET-OMat, first guess at the structure, which DFT may not use (36 atoms): 9 s on 4 vCPUs (AMD EPYC).", "The learned potential PET-OMat, screening and relaxations of candidate slabs, 5 runs: from 1.8 min (at most 96 atoms, 1 face) to 6.0 min (at most 200 atoms, 7 faces) on 16 vCPUs, summing to 19 min.", "r²SCAN+U single point, 22 runs (spin-polarised): from 13 s (36 atoms, 24 k-points) to 11 min (144 atoms, 6 k-points, cell with vacuum) on 16 vCPUs, summing to 61 min.", "r²SCAN+U single point, 5 runs (108 atoms, spin-polarised, cell with vacuum): from 16 min to 34 min (both of those: 40 k-points) on 32 vCPUs (Intel Xeon), summing to 1.8 h.", "r²SCAN+U relaxation in a fixed cell, 6 runs (spin-polarised): from 74 s (36 atoms, 30 k-points, 5 steps) to 18 min (108 atoms, 6 k-points, cell with vacuum, 7 steps) on 16 vCPUs, summing to 31 min.", "r²SCAN+U single point with band energies, 3 runs (spin-polarised): from 16 s (36 atoms, 15 k-points, bands at 1 k-point) to 12 min (144 atoms, 6 k-points, bands at 17 k-points, cell with vacuum) on 16 vCPUs, summing to 18 min.", "HSE06 single point with band energies (36 atoms, 15 k-points, bands at 2 k-points, spin-polarised): 74 s on 32 vCPUs (Intel Xeon).", "HSE06 single point, 2 runs (72 atoms, 2 k-points, spin-polarised, cell with vacuum): 37 to 54 min each on 32 vCPUs (Intel Xeon).", "r²SCAN+U single point (72 atoms, 9 k-points, spin-polarised, cell with vacuum): 7.8 min on 16 vCPUs (AMD EPYC).", "r²SCAN+U single point (72 atoms, 64 k-points, spin-polarised, cell with vacuum): 47 min on 32 vCPUs (Intel Xeon).", "Together these used 169 vCPU-hours.", "These runs were for 8 cuts of its faces together."]}}